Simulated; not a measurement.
{"formula": "Ba2AuN", "space_group": "R-3m", "property": "lattice thermal conductivity", "of": {"temperature_K": 600}, "method": {"name": "the phonons' Boltzmann equation by relaxation times, with three-phonon and isotope scattering, and wave-like tunnelling between branches, on forces from r²SCAN+rVV10", "program": "The DFT code and phono3py 4.13, with our own scripts for the force constants", "known_error": "In our tests near 300 K, some in PBEsol, crystals that were too anharmonic for this method or had imaginary modes came out at 0.3 to 4 times the measured value."}, "notes": ["The crystal is taken as perfectly ordered, and any mixing of its elements on one kind of site, as in a solid solution, would usually lower the conductivity, and greatly if their masses differ widely.", "Wavevectors q are in the reciprocal axes of the conventional cell.", "The values leave out spin–orbit coupling."], "caution": "Some of these results are doubtful; see the notes after them.", "structure": {"cell": {"a": 4.027, "c": 23.524}, "sites": [["Ba", "6c", 0, 0, 0.23], ["Au", "3a", 0, 0, 0], ["N", "3b", 0, 0, 0.5]], "relaxed_in": "r²SCAN+rVV10", "starting_structure": "a calculated one from the Alexandria database"}, "values": {"conductivity_W_per_m_K": null}, "ground_state": {"method": "r²SCAN+rVV10", "program": "dft", "energy_above_hull_meV_per_atom": 39, "magnetic_order": "none"}, "notes_on_the_results": {"notes": ["The conductivity isn't settled, since the fitted force constants give imaginary phonons, among them one of 4i cm⁻¹ at q = (1/3, 0, 13/12) (in the Brillouin zone of R-3m), with 74% of its kinetic energy on Au and 25% on Ba, which may be the fit's error or a real instability.", "With the imaginary modes simply left out, phono3py gives 0.45 W/(m K) at 600 K, as a mean over directions, with principal values from 0.38 to 0.49. That is by relaxation times and tunnelling, and without four-phonon scattering. It may be far off, and counts as no value. In our test in DFT, five real crystals with modes of up to 110i cm⁻¹ came out at 0.3 to 1.9 times their measured conductivities.", "A separate calculation of its harmonic spectrum, by frozen waves, found no imaginary mode at its own wavevectors.", "The remaining notes are on the crystal's structure and ground state.", "At its size, the gap in r²SCAN+rVV10 is typically 20 to 40% too narrow, by our tests, and can be under half the real one."]}, "run_times": {"this_property": ["Drawing of randomly displaced supercells: 1 s on 4 vCPUs (AMD EPYC).", "r²SCAN+rVV10 single point, 46 runs: from 6 s (32 atoms, 2×2×2 k-mesh) to 20 s (32 atoms, 24 k-points) on 16 vCPUs (AMD EPYC), summing to 7.8 min.", "r²SCAN+rVV10 single point, 66 runs: from 10 s (16 atoms, 2×2×2 k-mesh) to 26 s (28 atoms, 8 k-points) on 4 vCPUs (AMD EPYC), summing to 20 min.", "r²SCAN DFPT permittivity and Born charges with their ground state (4 atoms, 392 k-points, 2,646-point k-mesh for the density and further k-points of its own for the field's response): 24 s on 16 vCPUs (AMD EPYC).", "phono3py, harmonic phonons, after a fit of force constants to given forces (4 atoms, 3,969 q-points): 12 s on 16 vCPUs (AMD EPYC).", "phono3py, phonon Boltzmann transport by relaxation times with three-phonon scattering, after a fit of force constants to given forces (4 atoms, 3,969 q-points): 3.6 min on 16 vCPUs (AMD EPYC).", "Together these used 4.5 vCPU-hours."]}}